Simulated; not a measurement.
{"formula": "CsInCl4", "space_group": "I4_1/a", "property": "electric field gradients and quadrupole couplings", "method": {"name": "r²SCAN+rVV10", "program": "dft", "known_error": "In our tests on 74 crystals, 83 quadrupole couplings of various elements lay typically 10% from the measured ones, and within 25% four times in five, though small ones can be far off."}, "notes": ["The gradients are for atoms at rest. Vzz is the tensor's principal value of largest size. A coupling is the size of eQVzz/h, for the isotope's tabulated quadrupole moment Q (Stone, IAEA, INDC(NDS)-0833, 2021).", "Spin–orbit coupling is left out, which can move the gradients at and beside In. In our tests it moved some heavy elements' by next to nothing, and Bi's in Bi₂Se₃ by over half.", "The remaining notes are on the crystal's structure and ground state.", "The gap of a halide in r²SCAN+rVV10 is typically 25 to 35% too narrow, by our tests."], "values": {"sites": {"Cs": {"Vzz_1e21_V_per_m2": 0.182, "asymmetry": 0.0, "isotope": "133Cs", "quadrupole_coupling_size_MHz": 0.015, "highest_NQR_line_MHz": 0.003}, "In": {"Vzz_1e21_V_per_m2": 1.61, "asymmetry": 0.0, "isotope": "115In", "quadrupole_coupling_size_MHz": 30.0, "highest_NQR_line_MHz": 5.01}, "Cl": {"Vzz_1e21_V_per_m2": 16.6, "asymmetry": 0.04, "Vzz_axis": "towards a neighbouring In", "isotope": "35Cl", "quadrupole_coupling_size_MHz": 32.8, "highest_NQR_line_MHz": 16.4}}}, "structure": {"origin_choice": 2, "cell": {"a": 7.247, "c": 15.784}, "sites": [["Cs", "4a", 0, 0.25, 0.125], ["In", "4b", 0, 0.25, 0.625], ["Cl", "16f", 0.1527, 0.0249, 0.7095]], "relaxed_in": "r²SCAN+rVV10", "starting_structure": "a calculated one from the Open Quantum Materials Database"}, "ground_state": {"method": "r²SCAN+rVV10", "program": "dft", "energy_above_hull_meV_per_atom": 64, "magnetic_order": "none"}, "notes_on_the_results": {"notes": ["Among the atoms of Cl, Vzz lies along 4 different directions.", "By Löwdin's projections, Cl's p orbital along the axis of Vzz holds 1.63 electrons, and the two across it 1.90 each on average. These counts move charge from anions to cations, so they compare only between sites with like neighbours, and to about 0.03 electron. In our tests such counts followed large changes of a gradient, but not always those of about 10%.", "The remaining notes are on the crystal's structure and ground state.", "Another structure of this formula, one built by analogy with a form of CsInI₄, in space group P2_1/c, lies 9 meV per atom below the crystal."]}, "run_times": {"this_property": ["r²SCAN+rVV10 single point with electric field gradients (12 atoms, 5×5×5 k-mesh): 39 s on 4 vCPUs (Intel Xeon).", "r²SCAN+rVV10 single point (12 atoms, 5×5×5 k-mesh): 38 s on 4 vCPUs (Intel Xeon).", "Together these used 5.1 vCPU-minutes."]}}